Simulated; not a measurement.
{"formula": "BaTiSi3O9", "space_group": "P-6c2", "property": "infrared spectrum", "method": {"name": "r²SCAN, from the harmonic vibrations at Γ and the Born charges", "program": "dft", "known_error": "In our tests of r²SCAN on 200 measured infrared and Raman lines of 41 crystals, half of the frequencies were within 1.6% and nine in ten within 7%, soft ones worst, but no intensity was compared with a measurement."}, "notes": ["By symmetry, the optical modes are 7A1′ + 12E″, seen in Raman spectra alone; 6A2″, seen in infrared spectra alone; 15E′, seen in both Raman and infrared spectra; and 5A1″ + 9A2′, seen in neither.", "Only a few kinds of bond are examined in naming a mode's motion, so it may also stretch others.", "The lines are at their harmonic, transverse frequencies. Stability away from Γ wasn't calculated. Intensities are areas, averaged over directions and for a mole of the formula as it's written. A relative one has the largest as 100, and is null where symmetry forbids the line. Brackets give the direction of the field that is absorbed. Only the main shares of the kinetic energy are given.", "The remaining notes are on the crystal's structure and ground state.", "In a wide-gap oxide of Ti, V, Nb, Ta, Mo or W, the gap in r²SCAN is typically 0 to 15% below the measured edge of absorption, by our tests."], "structure": {"cell": {"a": 6.653, "c": 9.797}, "sites": [["Ba", "2a", 0, 0, 0], ["Ti", "2c", "1/3", "2/3", 0], ["Si", "6k", 0.448, 0.0443, 0.25], ["O", "6k", 0.4123, 0.2722, 0.25], ["O", "12l", 0.0969, 0.4211, 0.1131]], "relaxed_in": "r²SCAN", "starting_structure": "a measured one from the Crystallography Open Database"}, "values": {"infrared_active_lines": 21, "strongest_line_cm-1": 923, "its_intensity_km_per_mol": 3913, "total_intensity_km_per_mol": 14716, "highest_polar_longitudinal_frequency_cm-1": 1105, "lines": [{"frequency_cm-1": 69, "symmetry": "A2″ (∥ c)", "relative_intensity": 0, "raman_active": false, "kinetic_energy": "Ba 66%, O 17%"}, {"frequency_cm-1": 69, "symmetry": "A2′", "relative_intensity": null, "raman_active": false, "kinetic_energy": "Ba 95%"}, {"frequency_cm-1": 75, "symmetry": "E″", "relative_intensity": null, "raman_active": true, "kinetic_energy": "Ba 92%"}, {"frequency_cm-1": 110, "symmetry": "E′ (⊥ c)", "relative_intensity": 7, "raman_active": true, "kinetic_energy": "Ba 66%, O 20%"}, {"frequency_cm-1": 124, "symmetry": "E″", "relative_intensity": null, "raman_active": true, "kinetic_energy": "O 87%", "motion": "turns Si₃O₉ groups"}, {"frequency_cm-1": 155, "symmetry": "E″", "relative_intensity": null, "raman_active": true, "kinetic_energy": "O 89%", "motion": "bends Si₃O₉ groups"}, {"frequency_cm-1": 157, "symmetry": "A2″ (∥ c)", "relative_intensity": 0, "raman_active": false, "kinetic_energy": "O 96%", "motion": "bends Si₃O₉ groups"}, {"frequency_cm-1": 160, "symmetry": "E′ (⊥ c)", "relative_intensity": 0, "raman_active": true, "kinetic_energy": "O 62%, Si 38%", "motion": "shifts Si₃O₉ groups"}, {"frequency_cm-1": 185, "symmetry": "A1″", "relative_intensity": null, "raman_active": false, "kinetic_energy": "O 83%, Si 17%", "motion": "bends Si₃O₉ groups"}, {"frequency_cm-1": 198, "symmetry": "A2′", "relative_intensity": null, "raman_active": false, "kinetic_energy": "O 63%, Si 27%", "motion": "turns Si₃O₉ groups"}, {"frequency_cm-1": 201, "symmetry": "E″", "relative_intensity": null, "raman_active": true, "kinetic_energy": "O 61%, Ti 22%, Si 17%", "motion": "bends Si₃O₉ groups"}, {"frequency_cm-1": 218, "symmetry": "E″", "relative_intensity": null, "raman_active": true, "kinetic_energy": "O 53%, Ti 39%"}, {"frequency_cm-1": 231, "symmetry": "E″", "relative_intensity": null, "raman_active": true, "kinetic_energy": "O 91%", "motion": "bends Si₃O₉ groups"}, {"frequency_cm-1": 261, "symmetry": "A1′", "relative_intensity": null, "raman_active": true, "kinetic_energy": "O 57%, Si 43%", "motion": "turns Si₃O₉ groups"}, {"frequency_cm-1": 263, "symmetry": "E′ (⊥ c)", "relative_intensity": 2, "raman_active": true, "kinetic_energy": "O 57%, Ti 24%, Si 18%", "motion": "bends Si₃O₉ groups"}, {"frequency_cm-1": 280, "symmetry": "A1″", "relative_intensity": null, "raman_active": false, "kinetic_energy": "O 83%, Si 17%", "motion": "shifts Si₃O₉ groups"}, {"frequency_cm-1": 287, "symmetry": "E′ (⊥ c)", "relative_intensity": 0, "raman_active": true, "kinetic_energy": "O 84%, Si 16%", "motion": "bends Si₃O₉ groups"}, {"frequency_cm-1": 301, "symmetry": "A2″ (∥ c)", "relative_intensity": 40, "raman_active": false, "kinetic_energy": "Ti 51%, O 48%"}, {"frequency_cm-1": 318, "symmetry": "A2′", "relative_intensity": null, "raman_active": false, "kinetic_energy": "O 73%, Si 26%", "motion": "bends Si₃O₉ groups"}, {"frequency_cm-1": 346, "symmetry": "A1′", "relative_intensity": null, "raman_active": true, "kinetic_energy": "O 73%, Si 27%", "motion": "bends Si₃O₉ groups"}, {"frequency_cm-1": 347, "symmetry": "A2′", "relative_intensity": null, "raman_active": false, "kinetic_energy": "Ti 73%"}, {"frequency_cm-1": 350, "symmetry": "E′ (⊥ c)", "relative_intensity": 15, "raman_active": true, "kinetic_energy": "O 49%, Ti 31%, Si 20%", "motion": "bends Si₃O₉ groups"}, {"frequency_cm-1": 367, "symmetry": "E″", "relative_intensity": null, "raman_active": true, "kinetic_energy": "O 78%", "motion": "bends Si₃O₉ groups"}, {"frequency_cm-1": 372, "symmetry": "E′ (⊥ c)", "relative_intensity": 26, "raman_active": true, "kinetic_energy": "O 85%", "motion": "bends Si₃O₉ groups"}, {"frequency_cm-1": 373, "symmetry": "A2″ (∥ c)", "relative_intensity": 0, "raman_active": false, "kinetic_energy": "O 86%", "motion": "bends Si₃O₉ groups"}, {"frequency_cm-1": 391, "symmetry": "E″", "relative_intensity": null, "raman_active": true, "kinetic_energy": "O 94%", "motion": "bends Si₃O₉ groups"}, {"frequency_cm-1": 394, "symmetry": "E′ (⊥ c)", "relative_intensity": 0, "raman_active": true, "kinetic_energy": "O 88%", "motion": "bends Si₃O₉ groups"}, {"frequency_cm-1": 423, "symmetry": "A1″", "relative_intensity": null, "raman_active": false, "kinetic_energy": "O 98%", "motion": "bends Si₃O₉ groups"}, {"frequency_cm-1": 434, "symmetry": "E′ (⊥ c)", "relative_intensity": 25, "raman_active": true, "kinetic_energy": "O 71%, Si 28%", "motion": "bends Si₃O₉ groups"}, {"frequency_cm-1": 473, "symmetry": "E′ (⊥ c)", "relative_intensity": 8, "raman_active": true, "kinetic_energy": "O 56%, Ti 24%, Si 20%", "motion": "bends Si₃O₉ groups"}, {"frequency_cm-1": 490, "symmetry": "A2′", "relative_intensity": null, "raman_active": false, "kinetic_energy": "O 74%, Si 26%", "motion": "bends Si₃O₉ groups"}, {"frequency_cm-1": 502, "symmetry": "E″", "relative_intensity": null, "raman_active": true, "kinetic_energy": "O 67%, Si 32%", "motion": "bends Si₃O₉ groups"}, {"frequency_cm-1": 532, "symmetry": "A1′", "relative_intensity": null, "raman_active": true, "kinetic_energy": "O 84%, Si 16%", "motion": "bends Si₃O₉ groups"}, {"frequency_cm-1": 535, "symmetry": "E″", "relative_intensity": null, "raman_active": true, "kinetic_energy": "O 56%, Si 25%, Ti 19%", "motion": "bends Si₃O₉ groups"}, {"frequency_cm-1": 565, "symmetry": "A2″ (∥ c)", "relative_intensity": 2, "raman_active": false, "kinetic_energy": "O 65%, Si 21%", "motion": "bends Si₃O₉ groups"}, {"frequency_cm-1": 570, "symmetry": "A1′", "relative_intensity": null, "raman_active": true, "kinetic_energy": "O 91%", "motion": "bends Si₃O₉ groups"}, {"frequency_cm-1": 570, "symmetry": "A2′", "relative_intensity": null, "raman_active": false, "kinetic_energy": "O 94%", "motion": "bends Si₃O₉ groups"}, {"frequency_cm-1": 595, "symmetry": "A1″", "relative_intensity": null, "raman_active": false, "kinetic_energy": "O 74%, Si 26%", "motion": "bends Si₃O₉ groups"}, {"frequency_cm-1": 634, "symmetry": "A1′", "relative_intensity": null, "raman_active": true, "kinetic_energy": "Si 59%, O 41%", "motion": "stretches Si–O symmetrically"}, {"frequency_cm-1": 654, "symmetry": "A2′", "relative_intensity": null, "raman_active": false, "kinetic_energy": "Si 54%, O 32%", "motion": "stretches Si–O symmetrically"}, {"frequency_cm-1": 746, "symmetry": "E′ (⊥ c)", "relative_intensity": 11, "raman_active": true, "kinetic_energy": "Si 58%, O 42%", "motion": "stretches Si–O"}, {"frequency_cm-1": 751, "symmetry": "E′ (⊥ c)", "relative_intensity": 34, "raman_active": true, "kinetic_energy": "Si 58%, O 41%", "motion": "stretches Si–O"}, {"frequency_cm-1": 918, "symmetry": "E′ (⊥ c)", "relative_intensity": 60, "raman_active": true, "kinetic_energy": "O 69%, Si 31%", "motion": "stretches Si–O symmetrically"}, {"frequency_cm-1": 923, "symmetry": "A2″ (∥ c)", "relative_intensity": 100, "raman_active": false, "kinetic_energy": "O 53%, Si 47%", "motion": "stretches Si–O antisymmetrically"}, {"frequency_cm-1": 931, "symmetry": "E′ (⊥ c)", "relative_intensity": 5, "raman_active": true, "kinetic_energy": "O 70%, Si 29%", "motion": "stretches Si–O symmetrically"}, {"frequency_cm-1": 944, "symmetry": "E″", "relative_intensity": null, "raman_active": true, "kinetic_energy": "O 59%, Si 41%", "motion": "stretches Si–O antisymmetrically"}, {"frequency_cm-1": 955, "symmetry": "E″", "relative_intensity": null, "raman_active": true, "kinetic_energy": "O 60%, Si 39%", "motion": "stretches Si–O antisymmetrically"}, {"frequency_cm-1": 969, "symmetry": "A2′", "relative_intensity": null, "raman_active": false, "kinetic_energy": "O 77%, Si 23%", "motion": "stretches Si–O antisymmetrically"}, {"frequency_cm-1": 973, "symmetry": "A1′", "relative_intensity": null, "raman_active": true, "kinetic_energy": "O 78%, Si 22%", "motion": "stretches Si–O antisymmetrically"}, {"frequency_cm-1": 1013, "symmetry": "A2′", "relative_intensity": null, "raman_active": false, "kinetic_energy": "O 71%, Si 28%", "motion": "stretches Si–O"}, {"frequency_cm-1": 1023, "symmetry": "E′ (⊥ c)", "relative_intensity": 13, "raman_active": true, "kinetic_energy": "O 86%", "motion": "stretches Si–O"}, {"frequency_cm-1": 1029, "symmetry": "E′ (⊥ c)", "relative_intensity": 25, "raman_active": true, "kinetic_energy": "O 85%", "motion": "stretches Si–O"}, {"frequency_cm-1": 1056, "symmetry": "A1′", "relative_intensity": null, "raman_active": true, "kinetic_energy": "O 74%, Si 26%", "motion": "stretches Si–O"}, {"frequency_cm-1": 1135, "symmetry": "A1″", "relative_intensity": null, "raman_active": false, "kinetic_energy": "O 63%, Si 37%", "motion": "stretches Si–O antisymmetrically"}]}, "ground_state": {"method": "r²SCAN", "program": "dft", "energy_above_hull_meV_per_atom": 0, "magnetic_order": "none"}, "notes_on_the_results": {"notes": ["The Born charges, as means over directions and each element's atoms, are 2.75 for Ba, 5.20 for Ti, 3.59 for Si and −2.08 for O. A line's dipole needn't follow from the mean Born charges, since their principal values run from −3.60 to −1.16 for O."]}, "run_times": {"this_property": ["r²SCAN DFPT Γ-point phonons, permittivity and Born charges with their ground state (28 atoms, 48 k-points, further k-points of its own for the field's response): 1.9 min on 16 vCPUs (AMD EPYC)."]}}